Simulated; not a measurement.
{"formula": "WMnNi6", "space_group": "P4/mmm", "property": "relaxed structure and formation energy", "method": {"name": "r²SCAN", "program": "dft", "known_error": "On magnetic metals in our tests, it missed measured formation enthalpies by 0.08 eV per atom and volumes by 2% on average. Its competing phases and elements may have used any of our builds. Put on one zero, their energies agreed within 0.13 meV per atom in nine of ten, but about one magnetic run in fifty ended in another state."}, "notes": ["A learned potential took the relaxation's first steps, and DFT finished it. No distortion of lower symmetry was looked for, except any that an order of spins or orbitals brings, so the crystal may be unstable against one.", "The values with spin–orbit coupling rest on a further run, with no atom moved and the spins started along c. All the others leave it out.", "The hull is built from a list of measured and predicted phases of these elements, in the same method. Most of those were relaxed by a learned potential and then loosely by DFT, which in a few left the potential's cell as it was.", "In our tests the cohesive energies of 22 transition metals missed by 0.4 eV per atom on average, and a compound carries its elements' errors in proportion.", "The states at the Fermi level are averaged over about 0.1 eV.", "A label such as Ni1 counts that element's sites, in the structure's order.", "The formation energy is relative to bcc W, antiferromagnetic δ-Mn (lower in r²SCAN than its usual form) and ferromagnetic fcc Ni.", "Our list of phases has no other structure of this formula, so none was compared.", "r²SCAN can give a metal moments that are too large, or that the real one lacks, and can choose the wrong order."], "values": {"formation_energy_eV_per_atom": -0.109, "energy_above_hull_meV_per_atom": 26, "cohesive_energy_eV_per_atom": 5.0, "band_gap_eV": 0.0, "states_at_fermi_level_per_eV_per_atom": 0.28, "unenhanced_sommerfeld_coefficient_mJ_per_K2_per_mol_of_atoms": 0.66, "density_g_per_cm3": 10.72, "volume_Å3_per_atom": 11.44, "magnetic_order": "antiferromagnetic", "kind_of_order_is_decided_in_this_method": true, "net_moment_μB_per_formula_unit": 0.0, "formation_energy_with_spin_orbit_eV_per_atom": -0.106, "band_gap_with_spin_orbit_eV": 0.0, "states_at_fermi_level_with_spin_orbit_per_eV_per_atom": 0.29, "dimensions_of_bonding": 3, "is_polar": false, "nearest_neighbours_Å": {"Ni–Ni": 2.51, "W–Ni": 2.51, "Mn–Ni": 2.53}, "neighbours": {"W": "12 Ni (8 at 2.51 and 4 at 2.53 Å) [cuboctahedron]", "Mn": "12 Ni (4 at 2.53 and 8 at 2.55 Å) [cuboctahedron]", "Ni1": "8 Ni at 2.51 Å and 4 W at 2.53 Å [cuboctahedron]", "Ni2": "4 Mn at 2.53 Å and 8 Ni at 2.55 Å [cuboctahedron]", "Ni3": "2 W at 2.51 Å, 8 Ni (2 at 2.51, 4 at 2.53 and 2 at 2.55 Å) and 2 Mn at 2.55 Å [cuboctahedron]"}, "shortest_distances_of_other_pairs_Å": {"W–Mn": 3.56, "W–W": 3.58, "Mn–Mn": 3.58}, "lowest_mixture_of_other_formulas": [{"formula": "MnNi3", "space_group": "Pm-3m", "share_of_atoms": 0.5, "formation_energy_eV_per_atom": -0.203, "structure_is_from": "the Materials Project"}, {"formula": "WNi3", "space_group": "Pmmn", "share_of_atoms": 0.5, "formation_energy_eV_per_atom": -0.068, "structure_is_by_analogy": true}], "energy_above_that_mixture_meV_per_atom": 26}, "structure": {"cell": {"a": 3.584, "c": 7.126}, "sites": [["W", "1a", 0, 0, 0], ["Mn", "1b", 0, 0, 0.5], ["Ni", "1c", 0.5, 0.5, 0], ["Ni", "1d", 0.5, 0.5, 0.5], ["Ni", "4i", 0, 0.5, 0.2461]], "relaxed_in": "r²SCAN", "before_relaxation": {"source": "a calculated one from the Alexandria database", "space_group": "P4/mmm", "cell": {"a": 3.615, "c": 7.202}, "sites": [["W", "1a", 0, 0, 0], ["Mn", "1b", 0, 0, 0.5], ["Ni", "1c", 0.5, 0.5, 0], ["Ni", "1d", 0.5, 0.5, 0.5], ["Ni", "4i", 0, 0.5, 0.2475]]}}, "notes_on_the_results": {"notes": ["Its electrons could fill whole bands, but these overlap the next by at least 0.72 eV."]}, "run_times": {"relaxation_and_ground_state": ["The learned potential PET-OMat, first guess at the structure, which DFT may not use (8 atoms): 10 s on 4 vCPUs (AMD EPYC).", "r²SCAN single point, 8 runs (spin-polarised): from 8 s (8 atoms, 100 k-points) to 46 s (16 atoms, 256 k-points, light settings) on 4 vCPUs (AMD EPYC), summing to 2.7 min.", "r²SCAN single point, 5 runs (spin-polarised): from 11 s (16 atoms, 256 k-points, light settings) to 48 s (32 atoms, 128 k-points, light settings) on 16 vCPUs (AMD EPYC), summing to 1.9 min.", "r²SCAN relaxation, 2 runs (spin-polarised, 5 steps): 8 s (8 atoms, 432 k-points) and 41 s (16 atoms, 484 k-points) on 16 vCPUs (AMD EPYC).", "r²SCAN single point with band energies, 4 runs (16 atoms, 484 k-points, spin-polarised): from 27 s (bands at 35 k-points) to 75 s (bands at 187 k-points) on 16 vCPUs (AMD EPYC), summing to 3.4 min.", "r²SCAN single point with density of states (16 atoms, 98 k-points, 784-point k-mesh for the density of states, spin-polarised): 19 s on 16 vCPUs (AMD EPYC).", "r²SCAN+SOC single point with density of states (16 atoms, 98 k-points, 784-point k-mesh for the density of states): 62 s on 16 vCPUs (AMD EPYC).", "Together these used 2.2 vCPU-hours."]}}